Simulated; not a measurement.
{"formula": "Nb2InC", "space_group": "R3m", "property": "relaxed structure and formation energy", "method": {"name": "r²SCAN", "program": "dft", "known_error": "On alloys and other crystals with few anions or none in our tests, it missed measured formation enthalpies by 0.05 eV per atom and volumes by 1.5% on average. Its competing phases and elements may have used any of our builds. Put on one zero, their energies agreed within 0.13 meV per atom in nine of ten, but about one magnetic run in fifty ended in another state."}, "notes": ["A learned potential took the relaxation's first steps, and DFT finished it. No distortion of lower symmetry was looked for, except any that an order of spins or orbitals brings, so the crystal may be unstable against one.", "The hull is built from a list of measured and predicted phases of these elements, in the same method. Most of those were relaxed by a learned potential and then loosely by DFT, which in a few left the potential's cell as it was.", "In our tests the cohesive energies of 22 transition metals missed by 0.4 eV per atom on average, and a compound carries its elements' errors in proportion.", "The states at the Fermi level are averaged over about 0.1 eV.", "A label such as Nb1 counts that element's sites, in the structure's order."], "values": {"formation_energy_eV_per_atom": -0.522, "energy_above_hull_meV_per_atom": 0, "cohesive_energy_eV_per_atom": 6.24, "band_gap_eV": 0.0, "states_at_fermi_level_per_eV_per_atom": 0.45, "unenhanced_sommerfeld_coefficient_mJ_per_K2_per_mol_of_atoms": 1.06, "density_g_per_cm3": 8.23, "volume_Å3_per_atom": 15.76, "magnetic_order": "none", "dimensions_of_bonding": 3, "is_polar": true, "nearest_neighbours_Å": {"Nb–C": 2.19, "Nb–In": 3.03}, "neighbours": {"Nb1": "3 C at 2.19 Å, 3 In at 3.03 Å and 9 Nb (3 at 3.03 and 6 at 3.16 Å)", "Nb2": "3 C at 2.19 Å, 9 Nb (3 at 3.03 and 6 at 3.16 Å) and 3 In at 3.05 Å", "In": "6 Nb (3 at 3.03 and 3 at 3.05 Å) and 6 In at 3.16 Å [anticuboctahedron]", "C": "6 Nb at 2.19 Å [CNb₆ octahedron]"}, "lowest_mixture_of_other_formulas": [{"formula": "Nb3InC2", "space_group": "P6_3/mmc", "share_of_atoms": 0.429, "formation_energy_eV_per_atom": -0.591, "structure_is_by_analogy": true}, {"formula": "Nb2C", "space_group": "Pnma", "share_of_atoms": 0.321, "formation_energy_eV_per_atom": -0.591, "structure_is_from": "the Materials Project"}, {"formula": "Nb2In5", "space_group": "P4/mbm", "share_of_atoms": 0.25, "formation_energy_eV_per_atom": -0.135, "structure_is_by_analogy": true}], "energy_above_that_mixture_meV_per_atom": -45}, "measured": ["Measured on Nb2InC (P63/mmc): Sommerfeld coefficient 3.15 mJ/(K²·mol of atoms) (polycrystal, low-temperature heat capacity).", "Measured on Nb2InC (P63/mmc): band gap 0 eV (a metal, no gap).", "Measured on Nb2InC (P63/mmc): density 8.3 g/cm³ (theoretical density from lattice parameters).", "Measured on Nb2InC (P63/mmc): density 8.3 g/cm³."], "structure": {"cell": {"a": 3.162, "c": 21.845}, "sites": [["Nb", "3a", 0, 0, 0], ["Nb", "3a", 0, 0, 0.2225], ["In", "3a", 0, 0, 0.4441], ["C", "3a", 0, 0, 0.6113]], "relaxed_in": "r²SCAN", "before_relaxation": {"source": "a calculated one from the Alexandria database", "space_group": "R3m", "cell": {"a": 3.188, "c": 21.911}, "sites": [["Nb", "3a", 0, 0, 0], ["Nb", "3a", 0, 0, 0.2231], ["In", "3a", 0, 0, 0.4444], ["C", "3a", 0, 0, 0.6116]]}}, "notes_on_the_results": {"notes": ["Through its 3 C, each Nb shares edges with 3 Nb, and corners with 9 Nb (Nb–C–Nb 92 to 180°). That count leaves out In.", "The formation energy is relative to bcc Nb, tetragonal In and graphite.", "Another structure of this formula, one from the Materials Project in space group P6_3/mmc, lies 3 meV per atom below the crystal, which counts as a tie, and has nearly the same volume.", "No lower state came from starting with parallel spins."]}, "run_times": {"relaxation_and_ground_state": ["The learned potential PET-MAD, first guess at the structure, which DFT may not use (4 atoms): 10 s on 4 vCPUs (AMD EPYC).", "r²SCAN single point, 4 runs (4 atoms): from 6 s (578 k-points, light settings) to 9 s (578 k-points, spin-polarised, light settings) on 4 vCPUs (AMD EPYC), summing to 31 s.", "r²SCAN relaxation (4 atoms, 722 k-points, 5 steps): 10 s on 4 vCPUs (AMD EPYC).", "r²SCAN relaxation (4 atoms, 3,888 k-points, 5 steps): 15 s on 16 vCPUs (AMD EPYC).", "r²SCAN single point with band energies (4 atoms, 784 k-points, bands at 324 k-points): 15 s on 4 vCPUs (AMD EPYC).", "Together these used 8.4 vCPU-minutes."]}}